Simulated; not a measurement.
{"formula": "Rb3Ac(AsO4)2", "space_group": "P-3m1", "property": "refractive index and optical absorption", "method": {"name": "r²SCAN by independent particles, moved to HSE06's gap, without excitons, local fields, phonons or spin–orbit coupling", "program": "dft", "known_error": "In our tests on 54 crystals with direct gaps over 1.2 eV, it missed the refractive index measured below the gap by 3% on average, while Abbe numbers were about a quarter too high, and absorption near the edge was often only half the measured."}, "notes": ["The remaining notes are on the crystal's structure and ground state.", "The gap in r²SCAN is typically 20 to 30% too narrow, by our tests."], "caution": "Some of these results are doubtful; see the notes after them.", "values": {"refractive_index_at_long_wavelengths": 1.66, "electronic_permittivity": 2.75, "refractive_index_at_589_nm": 1.68, "refractive_index_at_589_nm_by_polarisation": {"across c": 1.67, "along c": 1.69}, "birefringence_at_long_wavelengths": 0.022, "birefringence_at_589_nm": 0.023, "abbe_number": 54, "onset_of_direct_absorption_at_1_per_μm_eV": 6.24, "onset_above_band_gap_eV": 0.76, "onset_of_direct_absorption_at_10_per_μm_eV": 6.93, "direct_absorption_at_589_nm_per_μm": 0, "efficiency_of_an_ideal_solar_cell_0.5_μm_thick_by_direct_absorption_percent": 0.0}, "structure": {"cell": {"a": 6.164, "c": 8.087}, "sites": [["Rb", "1a", 0, 0, 0], ["Rb", "2d", "1/3", "2/3", 0.292], ["Ac", "1b", 0, 0, 0.5], ["As", "2d", "1/3", "2/3", 0.7614], ["O", "2d", "1/3", "2/3", 0.9654], ["O", "6i", 0.1851, 0.8149, 0.6816]], "relaxed_in": "r²SCAN", "starting_structure": "a calculated one from the Alexandria database"}, "ground_state": {"method": "r²SCAN", "program": "dft", "energy_above_hull_meV_per_atom": 16, "magnetic_order": "none"}, "notes_on_the_results": {"notes": ["Every transition is moved up by 1.04 eV, which makes the least direct gap 5.48 eV, as in HSE06. That is also its band gap.", "The transition across r²SCAN's least direct gap, at Γ, is weak: its Kane energy 2|p|²/m is 0.44 eV, as a mean over polarisations (0.65 across c and 0.00 along c). That is summed over the 2 transitions within about 0.03 eV of the lowest. The first transition at that point whose mean Kane energy is 1 eV or more lies 1.14 eV higher.", "Direct absorption that is under 1 per μm, but can still matter in a thick piece, begins at the least direct gap of 5.48 eV.", "Some polarisation reaches 1 per μm at 5.94 eV, and at 6.68 eV all of them do, a spread of 0.74 eV. By axis, it is first reached at 5.94 eV across c and 6.68 eV along c.", "Up to 12 eV, the mean ε₂, smoothed by 0.1 eV, has peaks of 3.2 at 8.3 eV, 3.1 at 9.6 eV and 3.1 at 10.5 eV.", "Spin–orbit coupling, which is left out, narrows the least direct gap by 0.05 eV, and may move the onsets by as much.", "The onsets share the error of HSE06's gap. In our tests on crystals other than halides to which it gave 4 to 6 eV, HSE06 missed 14 measured band gaps by 0.4 eV on average, nearly always too narrow, and 28 edges of absorption by as much, either way."]}, "run_times": {"this_property": ["HSE06 single point with band energies (14 atoms, 18 k-points, bands at 3 k-points): 10 s on 16 vCPUs (AMD EPYC).", "r²SCAN single point with independent-particle optics, 2 runs (14 atoms, 100 k-points): 15 s (1 k-point for the optics, 41 empty bands) and 5.6 min (65 empty bands, k·p interpolation between the k-points) on 4 vCPUs (AMD EPYC).", "Together these used 26 vCPU-minutes."]}}